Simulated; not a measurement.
{"formula": "CuN3", "space_group": "I4_1/amd", "property": "each d shell's own U and V, and the gap and moments with them", "method": {"name": "linear response for U and V, starting from the crystal as relaxed in r²SCAN", "program": "dft", "settings": {"element": "Cu"}, "run_in": "PBEsol+U+V", "as_run": ["Linear response in the DFT code, in PBEsol, gives this crystal no U. Cu has a full d shell, with every orbital at least 93% filled, and a full shell barely responds to a shift of its levels, so that a U from it would mean nothing."], "in_general": "U, the repulsion within a d shell, and V, that with the ligands' p shells, come from their occupations' response to shifted levels, self-consistently in PBEsol, on the ground state's structure and magnetic order. A U belongs to its functional and orbitals, here the 2+ ions'. Gaps missed measured ones by 0.7 eV on average. A 3d oxide's valence top can be falsely O p, as in LiCoO₂. The DFT code calculates the states, their responses and each U and V. Our own scripts take means, gaps and orbitals' shares from its outputs, and the middle of any V that it gives only as a range."}, "values": {"mean_U_by_linear_response_in_eV": null, "mean_V_to_the_ligands_by_linear_response_in_eV": null, "band_gap_by_PBEsol+U+V_in_eV": null, "largest_moment_of_an_atom_by_PBEsol+U+V_in_μB": null, "d_share_of_the_valence-band_top_by_PBEsol+U+V_in_%": null}, "structure": {"origin_choice": 2, "cell": {"a": 8.355, "c": 5.779}, "sites": [["Cu", "8c", 0, 0, 0], ["N", "8d", 0, 0, 0.5], ["N", "16h", 0, 0.0562, 0.6864]], "relaxed_in": "r²SCAN", "starting_structure": "a measured one from the Crystallography Open Database"}, "notes_on_the_results": {"notes": ["Linear response in the DFT code, in PBEsol, gives this crystal no U. Cu has a full d shell, with every orbital at least 93% filled, and a full shell barely responds to a shift of its levels, so that a U from it would mean nothing."]}, "run_times": {"this_calculation": ["PBEsol+U+V ground state (16 atoms, 2×2×2 k-mesh): 1 s on 16 vCPUs (AMD EPYC)."]}}